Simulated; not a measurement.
{"material": "amorphous Fe₆₆B₁₇C₉Co₈", "nominal_atomic_percent": {"B": 17.0, "C": 9.0, "Co": 8.0, "Fe": 66.0}, "how_its_cells_were_made": "The learned potential PET-OMat-S 1.0 cooled 4 melts of about 100 atoms (starting temperature 2300 to 3100 K) at 64 to 84 K/ps, with its pressure corrected to DFT's, to 45% of their starting temperature, and then to 300 K in a few ps. VASP, in r²SCAN at one k-point, with collinear spin from a ferromagnetic start, then relaxed each glass's atoms and volume at 0 K. So fast a quench leaves more disorder than a real glass has, and the composition may really crystallise or unmix.", "cell": "Number 2 of 4. One cell's values scatter about the glass's.", "atoms_in_the_cell": {"B": 18, "C": 9, "Co": 8, "Fe": 68}, "structure": {"method": "A learned potential's quench, relaxed in r²SCAN by VASP.", "cubic_cell_side_angstrom": 10.133, "positions_angstrom": {"B": [[2.58, 5.57, 9.54], [7.53, 4.57, 6.13], [5.24, 4.87, 4.6], [3.05, 5.25, 2.79], [10.01, 6.23, 9.22], [9.31, 0.05, 3.47], [9.34, 3.29, 8.32], [8.98, 9.46, 7.13], [0.19, 6.69, 5.91], [8.12, 9.82, 0.56], [5.92, 4.55, 8.86], [0.33, 0.41, 7.36], [6.28, 2.85, 2.46], [1.97, 9.09, 2.49], [7.24, 8.09, 4.01], [3.14, 5.39, 6.71], [1.95, 7.96, 1.1], [7.93, 2.67, 1.89]], "C": [[7.05, 7.6, 9.14], [6.88, 1.49, 8.07], [6.49, 7.3, 6.44], [4.92, 0.16, 1.38], [6.21, 0.4, 5.13], [3.92, 7.84, 5.29], [2.84, 1.51, 4.29], [9.57, 5.11, 2.74], [2.05, 8.25, 8.05]], "Co": [[0.72, 4.41, 9.22], [1.14, 4.75, 3.39], [5.49, 8.06, 8.11], [0.46, 8.66, 4.36], [7.86, 9.25, 2.47], [1.36, 2.26, 1.43], [5.59, 0.27, 7.26], [1.19, 4.7, 6.15]], "Fe": [[8.36, 7.56, 0.56], [3.88, 8.63, 1.73], [3.42, 0.65, 2.58], [6.64, 2.11, 6.07], [6.82, 6.13, 4.71], [2.79, 2.12, 9.56], [5.34, 2.41, 8.83], [8.08, 1.95, 9.76], [6.88, 5.99, 7.67], [1.62, 6.37, 7.85], [8.42, 7.56, 5.91], [6.05, 6.21, 0.13], [3.68, 6.38, 1.12], [4.31, 6.76, 3.66], [6.09, 8.78, 0.51], [2.91, 3.04, 2.99], [0.65, 8.55, 6.78], [9.35, 1.07, 1.59], [3.63, 1.73, 7.23], [1.13, 0.72, 3.34], [5.68, 9.76, 3.23], [7.54, 1.43, 3.65], [6.64, 1.0, 1.27], [2.19, 4.4, 1.07], [7.34, 9.66, 8.71], [0.37, 1.9, 9.48], [3.34, 8.01, 9.48], [4.27, 4.26, 10.06], [5.72, 8.57, 5.36], [2.2, 6.86, 5.41], [0.19, 6.19, 1.2], [5.14, 4.12, 6.72], [8.94, 7.11, 3.21], [9.76, 0.92, 5.36], [3.57, 8.93, 6.91], [4.9, 2.71, 4.17], [9.1, 3.18, 5.95], [1.96, 0.49, 5.85], [4.29, 5.95, 8.38], [8.8, 7.6, 8.25], [9.61, 3.73, 1.13], [5.05, 4.67, 2.48], [2.81, 3.95, 8.04], [7.93, 9.7, 5.09], [4.39, 0.12, 9.51], [6.6, 3.64, 0.52], [1.85, 7.03, 2.96], [4.55, 2.29, 1.3], [1.37, 2.7, 4.86], [9.51, 2.93, 3.4], [2.03, 0.03, 8.38], [0.03, 8.81, 1.79], [8.29, 5.05, 9.6], [0.84, 7.97, 9.55], [6.29, 7.17, 2.39], [2.99, 9.03, 4.24], [1.02, 2.43, 7.26], [7.37, 3.49, 7.89], [3.26, 4.65, 4.8], [4.35, 0.66, 5.17], [8.71, 1.38, 7.51], [9.68, 9.83, 9.34], [1.78, 0.03, 0.66], [7.71, 5.12, 2.13], [9.2, 5.21, 4.73], [9.28, 5.29, 7.32], [7.08, 3.78, 4.23], [4.78, 6.41, 6.07]]}}, "density": {"method": "The volume that VASP's r²SCAN gave after the learned potential's quench.", "known_error": "Against 31 measured amorphous metals it was 3% high on average, and its root-mean-square error in a change was 9%.", "g_per_cm3": 7.3}}